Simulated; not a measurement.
{"formula": "ZrTiZnIn", "space_group": "P4mm", "property": "a calculation that gave no result", "of": {"calculation": "magnetocrystalline anisotropy", "settings": {"functional": "r2SCAN", "self-consistent": false}}, "method": {"name": "magnetocrystalline anisotropy, for the crystal as relaxed in r²SCAN", "program": "dft"}, "notes": ["The remaining notes are on the crystal's structure and ground state.", "r²SCAN can give a metal moments that are too large, or that the real one lacks, and can choose the wrong order."], "caution": "The crystal's structure or ground state is in some doubt; see the notes after the results.", "structure": {"cell": {"a": 3.011, "c": 8.284}, "sites": [["Zr", "1a", 0, 0, 0], ["Ti", "1a", 0, 0, 0.4531], ["Zn", "1b", 0.5, 0.5, 0.2365], ["In", "1b", 0.5, 0.5, 0.715]], "relaxed_in": "r²SCAN", "starting_structure": "a calculated one from the Alexandria database"}, "ground_state": {"method": "r²SCAN", "program": "dft", "energy_above_hull_meV_per_atom": 57, "magnetic_order": "ferromagnetic", "kind_of_order_is_decided_in_this_method": false}, "notes_on_the_results": {"notes": ["The anisotropy is not settled, since the spins' response to spin–orbit coupling could not be solved.", "The remaining notes are on the crystal's structure and ground state.", "The magnetic order is undecided, since the lowest states are too close to rank with confidence."]}, "run_times": {"this_calculation": ["r²SCAN single point with force-theorem magnetic anisotropy, stopped by an error (4 atoms, 486 k-points, spin-polarised): 25 s on 16 vCPUs (AMD EPYC)."]}}